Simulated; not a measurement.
{"material": "amorphous Si₇₆Al₁₈La₆ oxynitride with 38% N", "family": "silicate glasses and oxynitrides", "design": {"base": "Si", "second": "La", "second_percent": 6, "third": "Al", "third_percent": 18, "fourth": null, "fourth_percent": 0, "nitrogen": 38}, "nominal_atomic_percent": {"Al": 6.98, "La": 2.33, "N": 23.27, "O": 37.97, "Si": 29.46}, "method": "The learned potential PET-MAD-S 1.6 cooled 6 melts of about 100 atoms (starting temperature 4200 to 4400 K) at 92 to 97 K/ps, with its pressure corrected to DFT's, to 45% of their starting temperature, and then to 300 K in a few ps. r²SCAN+rVV10 then relaxed each glass's atoms and volume at 0 K. Springs kept the hot anions from pairing. So fast a quench leaves more disorder than a real glass has, and the composition may really crystallise or unmix. VASP then calculated the cells in r²SCAN+rVV10 at one k-point, without spin. A cell counts as relaxed if no force is over 0.15 eV/Å. A learned potential proposes how the ions follow a strain or a field, and directions in which it slides are pinned. That can leave one cell's modulus a fifth too high. The moduli are Voigt's averages, an upper bound. Neighbours are counted within 1.32 times the cation's usual distance to its three nearest anions, and their means are over the cations. The mean bond length averages each kind of bond's median. The formation energy is from the elements' crystals and molecules, whose runs had their own cutoff and k-meshes, with no correction. ε∞ and the Born charges are plain r²SCAN's. The spectrum is VASP's r²SCAN+U, with a U of 3 eV on La's 4f shell, in Dudarev's form. It is of independent electrons on a 2×2×2 mesh, with the empty bands raised by HSE06's shift from r²SCAN+U's levels. Tauc's line is fitted where α is 30,000 to 200,000 per cm, and no gap is given where it ends well below the cells' lowest transitions. The index is at 633 nm, from ε∞ in a finite field, with that spectrum's dispersion.", "check_against_measurements": {"summary": "Against measurements on dense films and bulk glasses of oxides and oxynitrides, this method's mean error, and its root-mean-square error in a change, were: density 1% low and 5% (45 cases); Young's modulus 18% low and 21% (29 cases); index 1% high and 3% (34 cases); dielectric constant κ 3% low and 37% (76 cases); Tauc gap 13% low and 23% (31 cases, and 1 with no value). Over amorphous materials of all sorts, they were 1% high and 2% for 50 bond lengths, and 1% high and 13% for 53 coordination numbers. No formation energy or thermal conductivity was compared. Those cases had no U on La, so the Tauc gap and the index with it haven't been compared with measurements.", "properties": {"density": {"bar": "met", "least_change_taken_as_resolved": "12%"}, "Young's modulus": {"bar": "missed, with an error in a change of 21% (23% among films), against a bar of 11% and 64% for predicting no change", "least_change_taken_as_resolved": "26%"}, "refractive index": {"bar": "missed, with an error in a change of 4.1% among films, against a bar of 3.5% and 19% for predicting no change", "least_change_taken_as_resolved": "7%"}, "dielectric constant κ": {"bar": "missed, with an error in a change of 37% (45% among films), against a bar of 15% and 90% for predicting no change", "least_change_taken_as_resolved": "57%"}, "Tauc gap": {"bar": "missed, with an error in a change of 23%, against a bar of 9% and 39% for predicting no change", "least_change_taken_as_resolved": "26%"}, "mean bond length": {"bar": "missed, with an error in a change of 2.7% among films, against a bar of 2% and 22% for predicting no change", "least_change_taken_as_resolved": "4%"}, "mean coordination number": {"bar": "missed, with an error in a change of 13% (15% among films), against a bar of 10% and 69% for predicting no change", "least_change_taken_as_resolved": "17%"}}}, "density_g_per_cm3": {"mean": 3.011, "standard_error": 0.046, "cells": 6}, "youngs_modulus_gpa": {"mean": 133.673, "standard_error": 4.716, "cells": 6}, "refractive_index": {"mean": 1.756, "standard_error": 0.013, "cells": 4}, "static_dielectric_constant": {"mean": 7.193, "standard_error": 0.204, "cells": 4}, "tauc_gap_ev": {"mean": 5.246, "standard_error": 0.094, "cells": 4}, "mean_coordination": {"mean": 4.197, "standard_error": 0.032, "cells": 6}, "mean_bond_length_angstrom": {"mean": 1.794, "standard_error": 0.011, "cells": 6}, "formation_energy_ev_per_atom": {"mean": -2.238, "standard_error": 0.009, "cells": 6}, "reuss_lower_bound_on_youngs_modulus_gpa": 126.559, "neighbours": {"Al": {"N": {"number": 1.786, "median_distance_angstrom": 1.88}, "O": {"number": 2.357, "median_distance_angstrom": 1.777}}, "La": {"N": {"number": 2.071, "median_distance_angstrom": 2.605}, "O": {"number": 4.571, "median_distance_angstrom": 2.607}}, "N": {"Al": {"number": 0.536, "median_distance_angstrom": 1.88}, "La": {"number": 0.207, "median_distance_angstrom": 2.605}, "Si": {"number": 2.386, "median_distance_angstrom": 1.732}}, "O": {"Al": {"number": 0.434, "median_distance_angstrom": 1.777}, "La": {"number": 0.281, "median_distance_angstrom": 2.607}, "Si": {"number": 1.654, "median_distance_angstrom": 1.637}}, "Si": {"N": {"number": 1.887, "median_distance_angstrom": 1.732}, "O": {"number": 2.13, "median_distance_angstrom": 1.637}}}, "spectrum": {"note": "Near and below the gap it includes the defect states that so fast a quench leaves.", "photon_energy_ev": [4.2, 4.7, 5.2, 5.7, 6.2, 6.7, 7.2, 7.7, 8.2], "epsilon_2": [0.001, 0.012, 0.056, 0.108, 0.29, 0.528, 0.929, 1.288, 1.73]}, "notes_on_the_results": {"remarks": ["HSE06's highest filled and lowest empty levels at Γ, which may be a defect's, lie 4.90, 4.24, 4.02, 4.26 eV apart in the cells. It puts the six levels on each side of the gap 1.03 eV further apart, on average, than r²SCAN+U does.", "Tauc's line is fitted to the cells' mean r²SCAN+U spectrum of independent electrons, raised by that much, where α is 30,000 to 200,000 cm⁻¹. α first reaches 10,000 cm⁻¹ at 5.45 eV and 100,000 cm⁻¹ at 6.80 eV.", "The cells' own indices are 1.795, 1.745, 1.739, 1.744, and those cells' mean density is 3.010 g/cm³."]}, "run_times": ["melt and quench on the learned potential PET-MAD-S 1.6 (with VASP's single points, to correct its pressure), 6 runs (98 to 103 atoms): 5,660 to 6,297 s each on 4 vCPUs (AMD EPYC).", "r²SCAN+rVV10 relaxation in VASP, 6 runs (98 to 103 atoms): 195 to 604 s each on 16 vCPUs (AMD EPYC, Intel Xeon).", "r²SCAN response to a field in VASP, 4 runs (98 to 103 atoms): 730 to 8,375 s each on 16 vCPUs (AMD EPYC, Intel Xeon).", "r²SCAN+rVV10 force constants in VASP, 4 runs (98 to 103 atoms): 400 to 810 s each on 16 vCPUs (AMD EPYC, Intel Xeon).", "r²SCAN+rVV10 elastic constants in VASP, 6 runs (98 to 103 atoms): 556 to 825 s each on 16 vCPUs (AMD EPYC, Intel Xeon).", "HSE06 levels in VASP, 4 runs (98 to 103 atoms): 77 to 194 s each on 16 vCPUs (AMD EPYC, Intel Xeon).", "r²SCAN+U levels in VASP, 4 runs (98 to 103 atoms): 104 to 137 s each on 4 vCPUs (AMD EPYC).", "r²SCAN+U optical spectrum in VASP, 4 runs (98 to 103 atoms): 373 to 550 s each on 16 vCPUs (AMD EPYC)."]}